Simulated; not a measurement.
{"formula": "HoPO4", "space_group": "I4_1/amd", "property": "relaxed structure and ground state", "method": {"name": "r²SCAN", "program": "our DFT code", "in_general": "The crystal is relaxed with density functional theory in our DFT code, a plane-wave PAW code, using r²SCAN, a meta-GGA functional, with spin. DFT starts from a learned potential's guess (PET-MAD or PET-OMat) where that lies near the starting structure, and from the starting structure too where the guess goes far. A few collinear magnetic orders are tried wherever a moment survives, and the relaxation keeps the starting symmetry unless such an order lowers it. All this is at 0 K, for perfectly ordered crystals, without zero-point energy, spin–orbit coupling, a Hubbard U or long-range dispersion forces.", "caveats": ["Holding 4f in the core leaves false steps in formation energy. Beyond La's own error against measurement, our sesquioxides in plain r²SCAN are bound too weakly by 0.4 eV for each Pr, 0.25 for Nd and 0.1 for Sm, and too strongly by up to 0.1 for Tb to Er and 0.2 for Tm.", "The steps are smaller in alloys. The energy above competing phases mostly cancels these steps. A frozen 4f shell overstates the lanthanides' contraction. In our r²SCAN tests against measured cells, insulators' volumes were typically 2% too large with Pr or Nd and 1 to 2% too small with Dy to Tm, against 0.5% too large with Y, La or Lu.", "Our PAW files hold the 4f electrons of Ho in the core, as those of a trivalent ion, so its 4f moments and levels are left out unless a method treats that shell by name."]}, "notes": ["Ho is calculated as trivalent, with its 4f electrons held in the core, so their moment and levels are left out. Its PAW file is pslibrary's, regenerated by Quantum ESPRESSO 7.5's atomic code with an added f projector that was set by agreement with VASP.", "Holding 4f in the core leaves false steps in formation energy. Beyond La's own error against measurement, our sesquioxides in plain r²SCAN are bound too weakly by 0.4 eV for each Pr, 0.25 for Nd and 0.1 for Sm, and too strongly by up to 0.1 for Tb to Er and 0.2 for Tm. Gd's and Lu's, with 4f in the valence, are 0.15 and 0.2 too weak on that scale. The steps are smaller in alloys. The energy above competing phases mostly cancels these steps. A frozen 4f shell overstates the lanthanides' contraction. In our r²SCAN tests against measured cells, insulators' volumes were typically 2% too large with Pr or Nd and 1 to 2% too small with Dy to Tm, against 0.5% too large with Y, La or Lu."], "structure": {"origin_choice": 2, "cell": {"a": 6.862, "c": 5.993}, "sites": [["Ho", "4a", 0, 0.75, 0.125], ["P", "4b", 0, 0.25, 0.375], ["O", "16h", 0, 0.0746, 0.2146]], "relaxed_in": "r²SCAN", "starting_structure": "a measured one from the Crystallography Open Database", "before_relaxation": {"space_group": "I4_1/amd", "origin_choice": 2, "cell": {"a": 6.877, "c": 6.018}, "sites": [["Ho", "4a", 0, 0.75, 0.125], ["P", "4b", 0, 0.25, 0.375], ["O", "16h", 0, 0.0757, 0.2165]]}}, "values": {"volume_Å3_per_atom": 11.76, "density_g_per_cm3": 6.12, "band_gap_eV": 6.88, "least_direct_gap_eV": 6.91, "magnetic_order_without_4f_moments": "none"}, "measured": ["Measured at an unlisted temperature: a = 6.877 Å and c = 6.018 Å (Ni et al., American Mineralogist 80, 21, 1995; COD 9001657). The relaxed volume is 0.8% smaller. In the measured cell, the relaxed fractional coordinates put every atom within 0.02 Å of its measured place."], "notes_on_the_results": {"notes": ["Relaxed HoPO₄: space group I4_1/amd, 12 atoms in the primitive cell, 11.76 Å³ per atom, 6.12 g/cm³", "Neighbours: Ho has 8 O (4 at 2.29 and 4 at 2.36 Å) [distorted HoO₈ triangular dodecahedron]. P has 4 O at 1.54 Å. O has 1 P at 1.54 Å and 2 Ho at 2.29 and 2.36 Å. The shortest Ho–Ho distance is 3.74 Å.", "Formation energy: −3.333 eV per atom, from hcp Ho (space group P6_3/mmc; taken without spin, though weak 5d moments would lower it by about 20 meV per atom), black P (space group Cmce; measured enthalpies usually start from red P or else from white P, which lies higher) and O₂ molecules.", "Magnetism: no moments survive from a start with parallel spins. Ho's 4f moment is left out, since its 4f electrons are held in the core.", "Band gap (r²SCAN): 6.88 eV, indirect, from Γ to a point near k = (0.34, 0.34, 0). The least direct gap is 6.91 eV, at Γ. Here k is in the reciprocal axes of the conventional cell."]}, "run_times": {"this_calculation": ["Our DFT code, r²SCAN single point, 2 runs (12 atoms): 17 s (256 k-points) and 20 s (4×4×4 k-mesh, spin-polarised) on 4 vCPUs (Intel Xeon).", "Our DFT code, r²SCAN relaxation (12 atoms, 4×4×4 k-mesh, 6 steps): 21 s on 4 vCPUs (Intel Xeon).", "Our DFT code, r²SCAN single point with band energies, 2 runs (12 atoms, 4×4×4 k-mesh): 12 s (bands at 10 k-points) and 17 s (bands at 50 k-points) on 4 vCPUs (Intel Xeon).", "Together these used 5.8 vCPU-minutes."]}}